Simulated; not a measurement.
{"film": "amorphous In–Ga oxide (In:Ga = 1:1)", "defect": "one added H", "method": "Plane-wave PAW DFT in VASP 6.6.1, with the potentials In_d, Ga_d_GW, Zn, O and H, at 450 eV, in a periodic amorphous cell of about 72 metal atoms, made self-consistent at the one k-point (¼, ¼, ¼). Each run begins with a rough one in PBEsol, which in a charged cell gives a BRMIX warning, as it starts from neutral atoms. Every run is a single point at a structure that r²SCAN relaxed in our DFT code, in a cell that a learned potential had quenched. A defect's structure is a minimum from a search about one site. It needn't be the lowest there, nor its charge the stable one. The cell has one defect for about 100 O, and a uniform background cancels any charge. Its O are matched to the perfect film's by the least movement, which also names any vacant site, and a distance from the defect is from the nearest of that site and its H. r²SCAN and LAK are meta-GGAs, and HSE06 is a screened hybrid. A quadrupole coupling, as NMR sees it, is C_Q = eQV_zz/h, where V_zz is the largest principal value in size of the electric field gradient at the nucleus, with the atoms at rest and no spin. η is that tensor's asymmetry, from 0 to 1, and near 1 the sign of C_Q means little. Q is 2.85783 for ²H, −25.58 for ¹⁷O, 772 for ¹¹⁵In, 107 for ⁷¹Ga and 122 for ⁶⁷Zn, in mb (Pyykkö, Mol. Phys. 116, 1328, 2018), the last good to 8%. The cores are frozen, so their polarisation is left out. The atoms described are any H, any hydroxyl's O, the nearest metal to any H on metal and, where electrons are trapped, the nearby metal or pair of metals whose spheres gain most s electrons in r²SCAN. Beside an H, those must also match the metals that hold the electrons in our DFT code. If that leaves no O or no metal, the most changed one is added, which is that within 4 Å whose 1s level the defect moves most, up or down. In, Ga and Zn count as bonded to O within 2.65, 2.35 and 2.5 Å, and to H within 2.45, 2.2 and 2.25, and H to O within 1.3.", "film's_making": "The film is modelled by 8 cubic, periodic and stoichiometric cells of 180 atoms, with no surface and no hydrogen of their own. A learned potential cooled each from a melt, at 10 K/ps from 1,900 to 700 K, at no pressure. r²SCAN relaxed the cells to zero pressure, though a cube keeps a shear stress of about 1 GPa, and aged them: it put a vacancy (neutral, and +2) or a proton at each O, or a hydride beside each metal atom, relaxed, undid that and relaxed again, and kept any form that was over 0.04 eV lower with no O–O or metal–metal bond. A wider search can still find lower ones. A sputtered or ALD film isn't made so, and its structure may differ.", "known_errors": "Against PySCF's r²SCAN with all electrons in 11 small molecules, the gradients at In, Ga and Zn were on average 10 to 12% too small with the usual potentials, and 2 to 4% with semicore ones, which free the next s and p shells. With either they were about 4% too small at O, and 3% too large at H. In four cells of amorphous InGaZnO₄, semicore potentials raised In's by 10%, Ga's by 9% and Zn's by 4%. No value here is corrected for that. In five defects' cells with the usual potentials, a cutoff of 600 eV or four k-points moved an element's in r²SCAN by under 1% on average. No larger cell was tried, and no second code has repeated a film.", "lab_check": "Against seven measured couplings of Zn, Ga and O in crystalline oxides and hydroxides, r²SCAN's median miss was 20%, which misses our bar of 15%, LAK's 20% and HSE06's 18%. r²SCAN's were 20 to 26% too small at three Ga, 43% at the one Zn, and up to 17% too large at three O. With semicore potentials, which we tried afterwards, its median miss was 18%. We found none at In or H, or in a film.", "series": "Quadrupole couplings: added H atoms in amorphous In–Ga oxide (In:Ga = 1:1)", "cell": {"name": "cell 6, site 76", "atoms_with_no_defect": "In36 Ga36 O108", "side_Å": 13.23, "film's_density_g/cm³": 6.02}, "charge": "−1", "hydrogen_is": "H on metal", "atoms_within_4_Å_of_the_defect_or_described_below,_by_their_numbers_in_this_cell,_xyz_in_Å": "H 180: 0.00 0.00 0.00; In 27: -1.14 1.18 0.62; O 84: -0.81 0.13 2.52; O 98: 0.20 0.76 -2.55; O 116: 2.50 0.23 0.99; O 85: -2.46 0.21 -1.09; Ga 52: -1.37 -1.58 2.03; Ga 37: 2.01 -1.45 1.63; O 171: -1.08 -2.72 0.57; O 148: -0.63 2.82 -0.78; O 170: 1.97 -2.54 0.15; Ga 59: -1.71 0.56 -2.69; Ga 64: 1.40 -0.59 -2.88; O 76: -0.09 2.73 1.82; O 81: 0.56 -2.23 2.57; O 74: 0.74 -2.28 -2.68; In 25: 1.10 2.69 -2.19; O 103: -3.13 -1.08 1.64; O 149: -3.12 1.79 1.33; O 163: 3.06 -1.15 -2.18; In 2: 3.91 -0.03 -0.65; O 156: 3.18 1.76 -1.60", "about_this_form": ["This form came from a search for H on metal, which usually isn't the lowest at this charge: in r²SCAN a hydroxyl beside a metal–metal bond is often lower."], "nuclei": [{"nucleus": "²H of atom 180", "is": "an H on metal", "neighbours_(and_how_many_O_each_metal_has)": "In at 1.76 Å (5 O); nearest O at 2.65 and 2.67 Å", "C_Q_MHz": {"r²SCAN": 0.055, "LAK": 0.057, "HSE06": 0.055}, "η": {"r²SCAN": 0.1, "LAK": 0.12, "HSE06": 0.1}}, {"nucleus": "¹⁷O of atom 84", "is": "the most changed O within 4 Å", "neighbours_(and_how_many_O_each_metal_has)": "Ga at 1.82 Å (4 O), Ga at 1.87 Å (5 O), In at 2.19 Å (5 O)", "from_the_defect_Å": 2.65, "in_the_perfect_film": "Ga at 1.89 Å (5 O), Ga at 1.89 Å (4 O), In at 2.10 Å (5 O)", "moved_from_there_Å": 0.38, "in_the_perfect_film_in_r²SCAN": {"C_Q_MHz": 5.94, "η": 0.71}, "C_Q_MHz": {"r²SCAN": 5.64, "LAK": -5.39, "HSE06": 5.83}, "η": {"r²SCAN": 0.99, "LAK": 0.98, "HSE06": 0.98}}, {"nucleus": "¹¹⁵In of atom 27", "is": "the nearest metal to an H on metal", "neighbours": "O at 2.18, 2.19, 2.22, 2.23 and 2.37 Å; H at 1.76 Å; nearest metal Ga at 3.11 Å", "from_the_defect_Å": 1.76, "in_the_perfect_film": "O at 2.09, 2.10, 2.13, 2.17 and 2.20 Å; nearest metal Ga at 3.15 Å", "moved_from_there_Å": 0.28, "in_the_perfect_film_in_r²SCAN": {"C_Q_MHz": 181, "η": 0.42}, "C_Q_MHz": {"r²SCAN": -331, "LAK": -328, "HSE06": -350}, "η": {"r²SCAN": 0.47, "LAK": 0.46, "HSE06": 0.45}}], "other_atoms_within_4_Å": {"columns": "the atom (and its neighbours), its distance from the defect in Å, C_Q in MHz in the perfect film in r²SCAN, the same here in r²SCAN, LAK and HSE06, and η here in r²SCAN", "rows": ["O 98 (InGa2) 2.67 5.67 6.63 6.32 6.80 0.48", "O 116 (InGa2) 2.70 4.49 5.14 4.88 5.29 0.37", "O 85 (In2Ga) 2.70 6.01 5.54 5.08 5.82 0.59", "Ga 52 (5 O) 2.92 12.0 17.2 17.3 17.8 0.55", "Ga 37 (4 O) 2.96 17.5 17.2 17.2 17.7 0.61", "O 171 (In2Ga) 2.98 4.49 4.95 4.61 5.16 0.69", "O 148 (In3Ga) 2.99 -1.94 -0.70 -0.56 -0.80 0.64", "O 170 (InGa2) 3.22 -6.01 -5.95 -5.67 -6.12 0.66", "Ga 59 (4 O) 3.23 -13.4 -16.7 -16.7 -17.4 0.51", "Ga 64 (4 O) 3.25 22.0 24.1 24.0 24.9 0.47", "O 76 (InGa2) 3.29 3.07 -3.20 -3.03 -3.33 0.92", "O 81 (In2Ga2) 3.45 -3.34 -3.57 -3.42 -3.70 0.56", "O 74 (InGa2) 3.60 5.54 5.51 5.10 5.77 0.28", "In 25 (6 O) 3.64 -154 181 178 191 0.81", "O 103 (InGa2) 3.70 3.38 3.85 3.65 3.99 0.72", "O 149 (InGa2) 3.83 5.08 5.58 5.19 5.84 0.21", "O 163 (In2Ga) 3.93 2.73 2.69 2.63 2.76 0.55", "In 2 (5 O) 3.96 314 304 301 319 0.74", "O 156 (In4) 3.97 0.61 0.53 -0.38 0.64 0.69"]}, "run_times": ["r²SCAN ground state, with core levels and field gradients, in VASP, 2 runs (180 to 181 atoms): 664 to 700 s each on 16 vCPUs (AMD EPYC).", "LAK ground state, with core levels and field gradients, in VASP (181 atoms): 1,230 s on 16 vCPUs (AMD EPYC).", "HSE06 ground state, with core levels and field gradients, in VASP (181 atoms): 4,037 s on 16 vCPUs (AMD EPYC)."]}